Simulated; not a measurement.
{"formula": "Y2Rh3Ga", "space_group": "R-3m", "property": "electric field gradients and quadrupole couplings", "method": {"name": "r²SCAN", "program": "dft", "known_error": "In our tests on 74 crystals, 83 quadrupole couplings of various elements lay typically 10% from the measured ones, and within 25% four times in five, though small ones can be far off."}, "notes": ["The gradients are for atoms at rest. Vzz is the tensor's principal value of largest size. A coupling is the size of eQVzz/h, for the isotope's tabulated quadrupole moment Q (Stone, IAEA, INDC(NDS)-0833, 2021)."], "caution": "Some of these results are doubtful; see the notes after them.", "structure": {"cell": {"a": 5.589, "c": 11.795}, "sites": [["Y", "6c", 0, 0, 0.3695], ["Rh", "9d", 0.5, 0, 0.5], ["Ga", "3a", 0, 0, 0]], "relaxed_in": "r²SCAN", "starting_structure": "a calculated one from the Open Quantum Materials Database"}, "values": {"sites": {"Y": {"Vzz_1e21_V_per_m2": 2.99, "asymmetry": 0.0}, "Rh": {"Vzz_1e21_V_per_m2": 11.5, "asymmetry": 0.89}, "Ga": {"Vzz_1e21_V_per_m2": -8.33, "asymmetry": 0.0, "Vzz_axis": "along c", "isotope": "69Ga", "quadrupole_coupling_size_MHz": 34.5, "highest_NQR_line_MHz": 17.2}}}, "ground_state": {"method": "r²SCAN", "program": "dft", "energy_above_hull_meV_per_atom": 0, "magnetic_order": "none"}, "notes_on_the_results": {"notes": ["By Löwdin's projections, Ga's p orbital along the axis of Vzz holds 0.89 electrons, and the two across it 0.78 each on average. These counts move charge from anions to cations, so they compare only between sites with like neighbours, and to about 0.03 electron. In our tests an imbalance of under 0.2 electron followed the gradient poorly.", "At Y and Rh, a coarser mesh of k-points may change the gradient by up to a quarter, or by 0.04 × 10²¹ V/m² where it is small.", "Where the asymmetry is near 1, Vzz's sign and axis say little."]}, "run_times": {"this_property": ["r²SCAN single point with electric field gradients (6 atoms, 16×16×16 k-mesh): 12 s on 16 vCPUs (AMD EPYC).", "r²SCAN single point with electric field gradients (6 atoms, 13×13×13 k-mesh): 20 s on 4 vCPUs (AMD EPYC).", "r²SCAN single point (6 atoms, 10×10×10 k-mesh): 16 s on 4 vCPUs (AMD EPYC).", "Together these used 5.6 vCPU-minutes."]}}